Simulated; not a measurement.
{"formula": "Sc3GaN", "space_group": "Pm-3m", "property": "dilute substitutional solute", "of": {"solute": "Si"}, "method": {"name": "r²SCAN supercell, relaxed in a fixed cell and corrected for its strain", "program": "dft", "known_error": "In pure non-magnetic metals, plain r²SCAN missed 22 measured heats of solution by 0.13 eV on average and up to 0.5, 32 changes of volume by 0.6 Å³ and up to 3.8, with transition metals' the worst, and 18 bindings with a vacancy by 0.07 eV and up to 0.2, and all three heats at saturation were 0.3 to 0.7 eV too high; no compound was checked."}, "notes": ["One atom of Si took the place of one of Ga or N or Sc in a supercell of 50 atoms that repeats every 9.8 Å, and the atoms were relaxed in the fixed cell. Each of three unlike sites was calculated.", "Only the kinds of vacancy beside the solute were calculated, and the host's commonest may be another."], "values": {"replaces": "Ga", "heat_of_solution_from_its_element_eV": -1.83, "chemical_potential_of_the_replaced_atom_for_that_heat_from_its_element_eV": -2.04, "heat_of_solution_at_saturation_eV": 0.33, "change_of_volume_Å3_per_solute_atom": -2.5, "strongest_binding_with_a_neighbouring_vacancy_that_is_not_rare_at_that_chemical_potential_eV": 0.16, "that_vacancy_is_of": "Sc"}, "structure": {"cell": {"a": 4.369}, "sites": [["Sc", "3c", 0, 0.5, 0.5], ["Ga", "1a", 0, 0, 0], ["N", "1b", 0.5, 0.5, 0.5]], "relaxed_in": "r²SCAN", "starting_structure": "a calculated one, made by putting other elements into a structure from the Materials Project or the Crystallography Open Database and relaxing it with the learned potential PET-OMat"}, "ground_state": {"method": "r²SCAN", "program": "dft", "energy_above_hull_meV_per_atom": 0, "magnetic_order": "none"}, "notes_on_the_results": {"notes": ["Its heat of solution on Ga is −1.83 eV, counted from Si (space group Fd-3m), so dissolving it gives off heat. That is for the growth of the host that favours the solute most, with a chemical potential, counted from the element at 0 K, of −2.04 eV for Ga, in equilibrium with elemental Sc and solid Sc₆N₅ from Alexandria. The heat would be 1.74 eV on N and 2.74 eV on Sc, in the growth that favours each. So those differences needn't be site preferences. The Si prefers the site of Ga to that of N by 3.98 eV where the host is grown poorest in Ga, the site of Ga to that of N by 3.16 eV where it is poorest in N, and the site of Ga to that of Sc by 3.18 eV where it is poorest in Sc. At saturation the heat on Ga is 0.33 eV, with chemical potentials, counted from the elements at 0 K, of −2.16 eV for Si and −2.04 eV for Ga, in equilibrium with elemental Sc, solid Sc₆N₅ from Alexandria and solid Sc₅Si₃ from the Materials Project. That heat depends on how stable solid Sc₆N₅ really is, for which only a predicted structure was used. The higher the heat at saturation, the less dissolves.", "With the Si on Ga, relaxing moves the nearest atoms: 12 Sc by 0.01 Å inwards. The Si stays on the site, and as nearest neighbours has 12 Sc at 3.08 Å. By the cell's stress and the host's bulk modulus, each atom of Si would shrink the crystal by 2.5 Å³, or 15% of a mean atom's volume. This state has no moments, and no run started with one on the solute.", "On N the Si would change the volume by +30.9 Å³, and has 6 Sc at 2.36 Å. On Sc it would change the volume by −0.8 Å³, and has 2 N at 1.86 to 2.62 Å.", "Its binding energy with a vacancy of Sc at 3.09 Å is 0.16 eV, so they attract. There the Si, which is on Ga, moves 0.09 Å away from the empty site. With other neighbours it is 0.10 eV for Ga at 4.37 Å. Each is counted from the solute and the vacancy in cells of their own, with every cell corrected for its strain. A lone vacancy takes 1.99 eV on Sc and 2.54 eV on Ga, in the growth for which the heat of solution is given. A kind that takes over 0.3 eV more than the cheapest is rare, and its binding doesn't count.", "No site between the atoms was calculated. Each cell was relaxed again after the Si, or a lone vacancy's neighbour, had been pushed 0.3 Å off its place, so that no symmetry could hold it. That lowered the cell's energy by 0.13 eV for the lone Si on Sc, and the results above are for that form. A lower form may still have been missed. Zero-point motion and the entropy of vibrations are left out."]}, "run_times": {"this_property": ["Choice of a supercell: 3 s on 16 vCPUs (AMD EPYC).", "r²SCAN single point, 3 runs (5 atoms, 1,800 k-points): 73 to 77 s each on 4 vCPUs (Intel Xeon), summing to 3.8 min.", "r²SCAN single point, 16 runs: from 74 s (49 atoms, 3×3×3 k-mesh, spin-polarised) to 27 min (49 atoms, 180 k-points, spin-polarised) on 16 vCPUs (Intel Xeon), summing to 78 min.", "r²SCAN relaxation in a fixed cell, 24 runs (3×3×3 k-mesh): from 34 s (50 atoms, 4 steps) to 6.3 min (49 atoms, spin-polarised, 5 steps) on 16 vCPUs (Intel Xeon), summing to 46 min.", "Together these used 33 vCPU-hours.", "Its runs, timed or not, include those on the perfect crystal, but not any shared ones behind its elements' energies and its competing phases."]}}